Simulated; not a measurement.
{"formula": "KBeCrTe3", "space_group": "Cmcm", "property": "orbital make-up of the electronic states", "method": {"name": "r²SCAN+rVV10, with Löwdin's projections of the states", "program": "our DFT code", "known_error": "In our tests on 61 crystals, our DFT code and VASP agreed within 0.05 eV on a centre and 1 point on a share nine times in ten, but another choice of orbitals often changes a share by 10 to 60% of itself, and typically moves a centre by 0.1 eV, or by 0.3 for an early metal's d and 0.7 for a metal's p."}, "notes": ["Our DFT code projects the states on free atoms' orbitals, made orthogonal by Löwdin's method, and our own script averages over energy, so counts and shares are approximate.", "A shell's centre is the mean energy of the middle 80% of its filled states, over all its element's atoms, and its marks are the means around their 10% and 90% points. Its count includes its share of the bonds, so a formally empty shell has one too.", "Energies are from the Fermi level, and states are counted down to −17 eV. A shell may have gaps between its marks, so its centre is a mean and needn't be a level. Weight in a distant band can pull a mark far out, and the centre too.", "Densities of states are of both spins, and are converged to about 5%, except beside narrow peaks and in dips. Those at the Fermi level are averaged over about 0.1 eV, so beside a steep edge they take in its tail.", "The empty d shell of K isn't projected on, though those of Ca, Sr and Ba are. So the other atoms' figures take in part of that weight, and can read up to about a fifth higher than they would beside one of those three.", "The rest of the states lies in shells that aren't named, such as most elements' outer s, or in no orbital, as between the atoms. Most metals' empty p shells aren't projected on, so their neighbours' counts and shares take in part of that weight.", "These states are calculated without spin–orbit coupling, which would split Te 5p.", "The remaining notes are on the crystal's structure and ground state.", "r²SCAN+rVV10 can give a metal moments that are too large, or that the real one lacks, and can choose the wrong order."], "caution": "The crystal's structure or ground state is in some doubt; see the notes after the results.", "structure": {"cell": {"a": 4.013, "b": 15.308, "c": 10.688}, "sites": [["K", "4c", 0, 0.2515, 0.25], ["Be", "4c", 0, 0.5376, 0.25], ["Cr", "4a", 0, 0, 0], ["Te", "4c", 0, 0.9403, 0.25], ["Te", "8f", 0, 0.3812, 0.5537]], "relaxed_in": "r²SCAN+rVV10", "starting_structure": "a calculated one from the Open Quantum Materials Database"}, "values": {"filled_shells": {"K 3p": {"electrons_per_atom": 6.0, "centre_eV": -14.48, "lower_mark_eV": -14.6, "upper_mark_eV": -14.4}, "Cr 3d": {"electrons_per_atom": 4.8, "centre_eV": -2.15, "lower_mark_eV": -3.9, "upper_mark_eV": -1.1}, "Te 5s": {"electrons_per_atom": 1.7, "centre_eV": -11.04, "lower_mark_eV": -11.9, "upper_mark_eV": -7.9}, "Te 5p": {"electrons_per_atom": 4.5, "centre_eV": -2.57, "lower_mark_eV": -4.6, "upper_mark_eV": -0.9}}, "states_at_the_fermi_level_per_eV_per_atom": 0.14, "mean_states_per_eV_per_atom_in_ranges_from_the_fermi_level": {"−1.5 to 0 eV": 0.52, "−0.3 to 0 eV": 0.14, "0 to 0.3 eV": 0.099, "0 to 1.5 eV": 0.17}, "shares_at_the_fermi_level_percent": {"Te 5p": 61, "Cr 3d": 31, "Te 5s": 2, "the rest": 7}, "states_at_the_fermi_level_per_eV_per_atom_of_its_element": {"Cr 3d": 0.26, "Te 5s": 0.004, "Te 5p": 0.17}}, "ground_state": {"method": "r²SCAN+rVV10", "program": "our DFT code", "energy_above_hull_meV_per_atom": 33, "magnetic_order": "ferromagnetic", "kind_of_order_is_decided_in_this_method": false}, "notes_on_the_results": {"notes": ["Within 1.5 eV of the Fermi level the density of states, per eV and atom and averaged over about 0.1 eV, is highest (1.09) at the lower end of that range. Within 1.5 eV of the Fermi level it is lowest (0.084) at +0.50 eV.", "The remaining notes are on the crystal's structure and ground state.", "The magnetic order is undecided, since the lowest states are too close to rank with confidence."]}, "run_times": {"this_property": ["Our DFT code, r²SCAN+rVV10 single point with density of states (12 atoms, 324 k-points, 1,734-point k-mesh for the density of states, spin-polarised): 2.6 min on 16 vCPUs (Intel Xeon)."]}}